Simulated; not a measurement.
{"formula": "Li5NBr2", "space_group": "Immm", "property": "Seebeck coefficient against doping and temperature", "of": {"carriers": "holes"}, "method": {"name": "Boltzmann equation at a constant relaxation time, on r²SCAN's bands with spin–orbit coupling", "program": "The DFT code and BoltzTraP2 26.3.1", "known_error": "In our only tests with gaps over 1 eV in r²SCAN, on three oxides and TiCoSb, whose gaps reach 2.2 eV, it fell short of all 14 measured coefficients, typically by a third."}, "notes": ["BoltzTraP2 interpolated the bands from 113 k-points that symmetry leaves distinct, and misses further points near the edges by about 1 meV.", "Each mass is that of one parabolic band with as many holes and the same conductivity or Seebeck coefficient.", "The values without an axis are for grains of all orientations side by side.", "While one sign of carrier conducts, the coefficient depends on how the relaxation time changes with energy, and not on its length. The second set of values has scattering in proportion to the density of states, which in doped crystals missed measurements by more, nearly always falling short, and sometimes had the wrong sign.", "Doping only moves the Fermi level in the static crystal's bands, which is crude at 10²¹ per cm³. Phonon drag and polarons are left out, and whether the crystal can be so doped or so heated isn't calculated.", "The remaining notes are on the crystal's structure and ground state.", "The gap in r²SCAN is typically 20 to 30% too narrow, by our tests."], "caution": "Some of these results are doubtful; see the notes after them.", "structure": {"cell": {"a": 3.891, "b": 6.02, "c": 11.733}, "sites": [["Li", "2a", 0, 0, 0], ["Li", "8l", 0, 0.2836, 0.3807], ["N", "2b", 0, 0.5, 0.5], ["Br", "4j", 0.5, 0, 0.3259]], "relaxed_in": "r²SCAN", "starting_structure": "a calculated one from the Materials Project"}, "values": {"net_doping_per_cm3": [1e+18, 1e+19, 1e+20, 1e+21], "seebeck_coefficient_microvolt_per_K": {"300 K": [803, 604, 406, 207], "600 K": [857, 659, 460, 262], "900 K": [891, 692, 494, 296]}, "seebeck_coefficient_with_scattering_by_density_of_states_microvolt_per_K": {"300 K": [796, 598, 400, 202], "600 K": [844, 646, 447, 248], "900 K": [885, 686, 488, 290]}, "seebeck_coefficient_by_axis_microvolt_per_K": {"a": {"300 K": [801, 603, 404, 205], "600 K": [847, 648, 450, 250], "900 K": [874, 675, 477, 278]}, "b": {"300 K": [845, 647, 448, 244], "600 K": [895, 697, 498, 300], "900 K": [921, 723, 524, 326]}, "c": {"300 K": [769, 572, 374, 185], "600 K": [930, 732, 534, 345], "900 K": [987, 789, 591, 394]}}, "conductivity_over_relaxation_time_1e18_per_ohm_m_s": {"300 K": [0.004, 0.04, 0.4, 3.9], "600 K": [0.0031, 0.031, 0.31, 3.0], "900 K": [0.0025, 0.025, 0.25, 2.4]}, "conductivity_over_relaxation_time_by_axis_1e18_per_ohm_m_s": {"a": {"300 K": [0.011, 0.11, 1.0, 10], "600 K": [0.0078, 0.078, 0.77, 7.4], "900 K": [0.0058, 0.058, 0.57, 5.5]}, "b": {"300 K": [0.00093, 0.0093, 0.093, 0.99], "600 K": [0.00098, 0.0098, 0.098, 0.98], "900 K": [0.00092, 0.0092, 0.092, 0.91]}, "c": {"300 K": [0.00068, 0.0068, 0.066, 0.57], "600 K": [0.0006, 0.006, 0.06, 0.59], "900 K": [0.00072, 0.0072, 0.072, 0.73]}}, "fermi_level_below_the_valence_band_top_eV": {"300 K": [-0.19, -0.13, -0.07, -0.01], "600 K": [-0.43, -0.31, -0.19, -0.06], "900 K": [-0.68, -0.5, -0.32, -0.14]}, "conductivity_mass_in_electron_masses": {"300 K": [7.0, 7.0, 7.0, 7.2], "600 K": [9.1, 9.1, 9.1, 9.4], "900 K": [11, 11, 11, 12]}, "seebeck_mass_in_electron_masses": {"300 K": [11, 11, 11, 10], "600 K": [8.3, 8.3, 8.3, 8.1], "900 K": [7.2, 7.2, 7.2, 7.1]}, "highest_power_factor_over_relaxation_time_1e10_W_per_m_K2_s": {"300 K": 17, "600 K": 21, "900 K": 21}, "doping_at_that_power_factor_per_cm3": {"300 K": 1e+21, "600 K": 1e+21, "900 K": 1e+21}, "seebeck_coefficient_at_that_power_factor_microvolt_per_K": {"300 K": 207, "600 K": 262, "900 K": 296}, "gap_of_these_bands_eV": 2.73}, "ground_state": {"method": "r²SCAN", "program": "dft", "energy_above_hull_meV_per_atom": 0, "magnetic_order": "none"}, "notes_on_the_results": {"notes": ["The holes are so heavy that they may hop rather than move in bands, which the calculation assumes.", "The bands have a gap of 2.73 eV, against a gap of 2.73 eV without spin–orbit coupling.", "Within 0.3 eV of their top, the valence bands have maxima at the zone-boundary point k = (0.5, 0.5, 0) (one valley), at the zone-boundary point k = (0.5, 0, 0.5) (one valley, 0.03 eV lower), at the zone-boundary point k = (0, 0, 1) (one valley, 0.11 eV lower), at the zone-boundary point k = (0.5, 0.5, 0) (one valley, 0.13 eV lower) and further off at other points. Here k is in the reciprocal axes of the conventional cell. Valleys with a barrier of under 15 meV between them count as one.", "The highest power factor is sought among the dopings of 10¹⁷ to 10²¹ per cm³ that give the coefficient the carriers' own sign, and leave the Fermi level within 0.5 eV of the gap. At 300, 600 and 900 K it is still rising at one of those limits.", "The remaining notes are on the crystal's structure and ground state.", "An estimate puts this formula's other structure higher. It rests on a stored DFT result in the DFT code's r²SCAN+rVV10, shifted by a fit to the scale of the DFT code's r²SCAN. Only the shift depends on a structure that a learned potential relaxed."]}, "run_times": {"this_property": ["r²SCAN+SOC single point with band energies, 3 runs (8 atoms, 64 k-points): from 6 s (bands at 60 k-points) to 8 s (bands at 62 k-points) on 16 vCPUs (AMD EPYC), summing to 21 s.", "BoltzTraP2, band interpolation and Boltzmann transport (8 atoms, 5 bands, 113 irreducible k-points): 5 s on 4 vCPUs (AMD EPYC).", "BoltzTraP2, band interpolation and search for valleys (8 atoms, 5 bands, 113 irreducible k-points): 3 s on 4 vCPUs (AMD EPYC).", "Together these used 6.1 vCPU-minutes."]}}